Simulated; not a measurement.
{"formula": "Sb2Se3", "space_group": "Pnma", "property": "the optical frequencies, with the atoms that move in each", "method": {"name": "lattice dynamics at Γ, starting from the crystal as relaxed in r²SCAN+rVV10", "program": "our DFT code", "run_in": "r²SCAN+rVV10", "as_run": ["Our DFT code calculated the vibrations at Γ from displacements in r²SCAN+rVV10, for the relaxed crystal."], "in_general": "The harmonic frequencies at the zone centre of the primitive cell are calculated in the ground state's own method and magnetic order, for a metal or an insulator. They leave out the longitudinal shift, anharmonicity and the rest of the zone, so they can't show that a crystal is stable. Against 15 or more crystals' measurements, r²SCAN's and HSE06's highest frequency was typically 2 or 3% off, more if soft. Our DFT code gives the force constants, or VASP the forces on displaced atoms, from which our own scripts take them. The scripts impose the crystal's symmetry and the acoustic sum rule, and find the modes."}, "notes": ["Our DFT code calculated the vibrations at Γ from displacements in r²SCAN+rVV10, for the relaxed crystal."], "caution": "Some of these results are doubtful; see the notes after them.", "structure": {"cell": {"a": 12.01, "b": 3.989, "c": 11.599}, "sites": [["Sb", "4c", 0.0302, 0.25, 0.1708], ["Sb", "4c", 0.3551, 0.25, 0.9615], ["Se", "4c", 0.053, 0.25, 0.6287], ["Se", "4c", 0.2105, 0.25, 0.306], ["Se", "4c", 0.372, 0.25, 0.5541]], "relaxed_in": "r²SCAN+rVV10", "starting_structure": "a measured one from the Crystallography Open Database"}, "values": {"lowest_optical_vibration_at_Γ_in_cm⁻¹": 18, "highest_vibration_at_Γ_without_the_longitudinal_shift_in_cm⁻¹": 230}, "notes_on_the_results": {"notes": ["Optical vibrations at Γ in cm⁻¹, each with the element that has the largest share of its kinetic energy: 18 (58% Sb), 29 (55% Sb), 36 (53% Sb), 40 (71% Sb), 42 (90% Sb), 44 (88% Sb), 44 (75% Sb), 50 (81% Sb), 50 (80% Sb), 52 (55% Se), 53 (51% Se), 54 (74% Sb), 54 (75% Sb), 60 (61% Sb), 62 (64% Sb), 63 (58% Sb), 72 (55% Sb), 82 (61% Se), 84 (53% Sb), 87 (67% Se), 90 (52% Sb), 91 (58% Se), 91 (70% Se), 98 (60% Se), 99 (52% Sb), 102 (72% Se), 103 (66% Se), 110 (98% Se), 113 (98% Se), 116 (96% Se), 117 (95% Se), 126 (98% Se), 126 (98% Se), 129 (87% Se), 131 (89% Se), 131 (89% Se), 133 (89% Se), 149 (73% Se), 150 (73% Se), 152 (77% Se), 153 (78% Se), 161 (86% Se), 163 (85% Se), 173 (71% Se), 175 (69% Se), 185 (75% Se), 185 (51% Se), 186 (52% Se), 191 (74% Se), 195 (68% Se), 203 (64% Se), 206 (61% Se), 209 (64% Se), 213 (59% Se), 213 (58% Se), 224 (56% Se), 230 (58% Se). In a polar crystal these are the transverse frequencies.", "The lowest frequency is too near zero to tell whether the crystal would distort, since for such a vibration a real one under 20 cm⁻¹ can't be told from an imaginary one.", "Each element's frequency in cm⁻¹, if one of its atoms moved in every primitive cell, all in step, with the other atoms held, as a root mean square over sites and directions: Sb 114 and Se 136. That leaves out the forces between an atom and its own copies, the nearest 4.0 Å away, so an atom that moved alone could be far faster. The root mean square of all the frequencies at Γ, with the three acoustic ones as zero, is 128 cm⁻¹."], "on_the_method": {"caveats": ["The lowest frequency is too near zero to tell whether the crystal would distort, since for such a vibration a real one under 20 cm⁻¹ can't be told from an imaginary one."]}}, "run_times": {"this_calculation": ["Our DFT code, r²SCAN+rVV10 finite-difference Γ-point phonons with their ground state, 2 runs (20 atoms): 10 min (40 k-points) and 41 min (162 k-points) on 16 vCPUs (AMD EPYC)."]}}